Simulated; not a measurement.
{"molecule": "SiOBr", "what": "The cross section and rate for the ionisation of bromooxosilicon by electrons, with its polarisability, in the gas", "formula": "BrOSi", "about": "Each species is calculated as one molecule in vacuum, in its lowest form found. Molecules are chosen to fill series, and some have never been made.", "series": ["The ions of MOBr, in the gas", "The ions of Si(O)X, in the gas", "The ions of SiOBrₙ, in the gas"], "method": {"structure": "The lowest form found of the neutral, a doublet, from starts that the learned potential OrbMol-v2 proposed. It was relaxed in ωB97X-D3(BJ), in PySCF.", "cross_section": "The binary-encounter-Bethe (BEB) model of Kim and Rudd (Phys. Rev. A 50, 3954), a formula with no fitted constant, on the binding and kinetic energies of Hartree–Fock orbitals from PySCF 2.15.1. Those are in def2-TZVP. The level with the largest share (94%) of the orbital that ωB97X-D3(BJ)'s ion lacks is moved to ωB97M-V's vertical ionisation energy, as is any that lies above that, and the others keep Hartree–Fock's energies, which are often too deep. The rates depend strongly on those levels, so they're rougher than the peak. It's the total over all the ions that a collision gives, but leaves out excitation followed by autoionisation. Orbitals of like energies are listed together. Atoms beyond Ne have that basis uncontracted, and SBKJC core potentials, after Huo and Kim (Chem. Phys. Lett. 319, 576). Ionisation from those cores is left out.", "on_G₀W₀'s_levels": "The same sum, on ωB97X-D3(BJ)'s orbitals in that basis, with their binding energies from PySCF's G₀W₀ (density-fitted, by analytic continuation), and with no level moved. Each estimates a band of the photoelectron spectrum, without spin–orbit coupling, though beyond about 20 eV a real band often breaks up into satellites. Levels that DFT puts deeper than 40 eV only keep DFT's energies, and are marked so. A level's make-up is Löwdin's, in the free atoms' orbitals. Each spin has levels of its own, which only roughly stand for the ion's multiplets.", "dipole_and_polarisability": "ωB97M-V without its VV10 term, in PySCF, with all electrons in x2c-TZVPPall and diffuse functions. The polarisability is the electronic part alone, from the dipole in small static fields."}, "checks_against_measurements": ["On 13 measured peak cross sections of main-group molecules (etchants, CO2 and halides of Si, Ga, Ge and Sn), BEB on Hartree–Fock's levels is off by a mean of 1.54 Å² (20.6%), and it misses the limits that were set beforehand (20% in values, 50% in their differences, and 85% of those with the right sign). Its mean signed error is -9.8%, and its largest is 3.71 Å². Its differences between related molecules are 38% off, and 10 of the 11 that are clearly not zero have the right sign. On those 13, BEB on G₀W₀'s levels is off by 22.7%, and misses the limits too. On 7 more (alcohols, oxides of nitrogen and C2H2), which are too few to judge, the two are off by 12.5% and 20.6%, or 16.1% and 19.5% with a rough value for SiMe4.", "The rates, and the cross sections away from the peak, aren't checked.", "On 240 measured photoelectron bands up to 20 eV, of 50 small closed-shell molecules with no metal (matched in order), G₀W₀ is off by a mean of 0.24 eV (1.6%) and at most 1.0 eV, which passes the limit of 3% that was set beforehand. On 58 measured first bands of closed shells, many with heavy atoms, G₀W₀ is off by a mean of 0.15 eV (1.3%) and at most 0.5 eV, which passes the limit of 3% that was set beforehand. Radicals' aren't checked.", "On 16 measured polarisabilities (of hydrides, halides, three metallocenes and OsO4), ωB97M-V is off by a mean of 0.31 Å³ (3.6%), which passes the limit of 6% that was set beforehand, as do its trends. It had no case like this one, so this counts as unchecked."], "vertical_ionisation_energy_eV": {"ωB97M-V": 9.95, "PBE0-D3(BJ)": 10.06, "r²SCAN-D4": 10.02, "B2GP-PLYP-D3(BJ)": 9.85, "CCSD(T)": 9.8}, "Hartree–Fock_orbitals_[binding_eV,kinetic_eV,electrons]": [[11.0, 26.0, 1, "moved to the ionisation energy"], [12.1, 34.9, 1], [12.4, 31.0, 3], [13.1, 31.3, 1], [13.4, 34.8, 2], [14.0, 40.5, 2], [15.4, 44.5, 1], [16.9, 29.8, 1], [18.2, 26.6, 1], [29.0, 13.3, 1], [29.6, 13.4, 1], [34.0, 71.2, 1], [34.9, 73.0, 1], [558.8, 794.6, 2]], "BEB_cross_section_Å²": {"10 eV": 0.00381, "12 eV": 0.158, "15 eV": 1.01, "20 eV": 2.87, "30 eV": 5.34, "50 eV": 7.32, "70 eV": 7.72, "100 eV": 7.48, "200 eV": 5.89, "500 eV": 3.43, "1000 eV": 2.07}, "its_peak": {"eV": 72, "Å²": 7.73}, "BEB_rate_coefficient_for_Maxwellian_electrons_m³_per_s": {"kT = 2 eV": {"value": 1.5e-16, "with_the_methods'_highest_and_lowest_ionisation_energies": [1.4e-16, 1.5e-16]}, "kT = 3 eV": {"value": 1.4e-15, "with_the_methods'_highest_and_lowest_ionisation_energies": [1.3e-15, 1.4e-15]}, "kT = 5 eV": {"value": 9.8e-15, "with_the_methods'_highest_and_lowest_ionisation_energies": [9.7e-15, 9.9e-15]}, "kT = 10 eV": {"value": 5.3e-14, "with_the_methods'_highest_and_lowest_ionisation_energies": [5.3e-14, 5.4e-14]}}, "on_G₀W₀'s_levels": {"G₀W₀_levels_[binding_eV,kinetic_eV,electrons,make-up]": [[10.1, 29.4, 1, "29% Si 3s, 26% Br 4p"], [11.4, 40.6, 1, "53% O 2p, 40% Br 4p"], [11.7, 38.7, 1, "50% O 2p, 46% Br 4p"], [11.8, 38.0, 2, "51% Br 4p, 45% O 2p"], [12.6, 27.9, 2, "51% Br 4p, 30% O 2p"], [12.9, 31.0, 2, "42% Br 4p, 36% O 2p"], [13.0, 46.9, 1, "59% O 2p, 27% Br 4p"], [13.8, 47.1, 1, "60% O 2p, 25% Br 4p"], [15.9, 24.5, 1, "39% Br 4p, 27% Si 3s"], [16.6, 22.6, 1, "35% Br 4p, 34% Si 3s"], [25.3, 14.1, 2, "84% Br 4s"], [28.8, 71.6, 1, "75% O 2s"], [29.5, 72.9, 1, "76% O 2s"], [522.6, 793.9, 2, "100% O 1s", "DFT's"]], "BEB_cross_section_Å²": {"12 eV": 0.183, "15 eV": 1.33, "20 eV": 3.41, "30 eV": 6.1, "50 eV": 8.2, "70 eV": 8.57, "100 eV": 8.25, "200 eV": 6.44, "500 eV": 3.73, "1000 eV": 2.24}, "its_peak": {"eV": 70, "Å²": 8.57}, "BEB_rate_coefficient_for_Maxwellian_electrons_m³_per_s": {"kT = 2 eV": 1.8e-16, "kT = 3 eV": 1.7e-15, "kT = 5 eV": 1.2e-14, "kT = 10 eV": 6.1e-14}, "agreement": "Its first level, at 10.13 eV, is 2% above ωB97M-V's vertical ionisation energy without its spin–orbit shift. Its peak is 11% above that on Hartree–Fock's levels, and its rate at kT = 3 eV is 23% above theirs."}, "in_ωB97M-V": {"dipole_moment_D": 3.04, "mean_polarisability_Å³": 7.9}, "atoms_in_ωB97X-D3(BJ)_Å": "Si 0.000 0.000 0.000; O -1.426 -0.277 0.442; Br 1.200 -1.291 -1.340", "run_times": ["ωB97X-D3(BJ) relaxations of a neutral species, with its vibrations, and its single points in four functionals and with spin–orbit coupling, and its ions at that structure, its Hartree–Fock orbitals and its dipole in small fields, in PySCF (3 atoms): 215 s on 4 vCPUs (AMD EPYC).", "ωB97X-D3(BJ) single points of a neutral and its cation, with the neutral's Hartree–Fock orbitals and G0W0 levels, in PySCF (3 atoms): 45 s on 4 vCPUs (AMD EPYC)."]}